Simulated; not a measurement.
{"step": "NH2* → NH* + H*", "covered_by": "NH*, 6 in the cell, or 6.0 a nm²", "face": "Rh(111)", "about": "Part of a network of reactions for the thermal atomic layer deposition of Rh on itself. The slab was cut from the crystal at rev-vdW-DF2's lattice (a = 3.811 Å), and is 6.6 Å thick, with its lowest 50% of atoms held. In rev-vdW-DF2's tests of this slab with Cl, CO and an adatom, a finer k-mesh than the energies' moved an energy of adsorption by up to 0.01 eV (0.6%), a wider cell (where the site was the same) by 0.04 eV (2.1%), and more held layers by 0.06 eV (3.0%), where the percentages are of those energies' mean size. The clean slab has no moment in rev-vdW-DF2, but r²SCAN+rVV10 has a magnetic state that is 3 meV an atom lower, which isn't used.", "method": "Plane-wave PAW DFT in our DFT code. rev-vdW-DF2 made the structures and vibrations, from starts that learned potentials proposed, and r²SCAN+rVV10, optB88-vdW and RPBE are single points on those structures. optB88-vdW is close kin to rev-vdW-DF2, so their agreement shows little. RPBE has no dispersion, so it binds large fragments too weakly, to the slab and to each other. A star marks what is adsorbed. Energies are electronic, with no zero-point energy unless they say so. PET-MAD ran with D3 dispersion. The slab is Rh64, with its lowest 32 atoms held, in a cell of 1.01 nm² by 22.5 Å, with a dipole correction. Its k-mesh is 2×2 shifted for structures and 3×3 shifted for energies, which are extrapolated from a Gaussian smearing of 0.2 eV. Each energy had a search for lower electronic states. rev-vdW-DF2's also tested for a magnet, and the other methods have spin only where it found one. In a bond or a structure the slab's atoms are marked (s) and the layer's (l), and z is from the slab's highest atom under the layer alone. Atoms count as bonded within 1.22 times the sum of their covalent radii plus 0.1 Å, and hollows of different stacking aren't told apart. Wavenumbers are with the slab held still, so by the reduced mass the stretch of a bond to one of its atoms is too low, by up to about half where that atom is much the lighter. The layer is held still too, so the stretch of a heavy atom's bond to one of its light atoms can be several times too low. The layer's copies are spectators, and whatever the equation names is added to them. Every structure has that same count, which stay whole on the slab but are arranged anew, and its energy is taken against the layer alone, as its own search arranged it, which needn't be the lowest way. What is added can squeeze the spectators into the rest of a small cell, which can cost more than on a wide face at this coverage. Only a metal atom that is added, bare or in a complex, may bond to spectators, and not if one of its ligands is their like. Any other bond to one counts as another species, and so as another step. Whether such a layer would form, or last at a process's temperature, isn't tested here. Each reactant and product is at its lowest found, in a cell of its own with the whole layer.", "the_layer_alone_in_rev-vdW-DF2": {"copies_by_their_bonds": {"N to 3 Rh": 6}}, "search": "The learned potential PET-MAD began 18 scans and 40 guesses with the bonds half made, tried tops in 96 further arrangements of the spectators, and refined the lowest. DFT tried 3 of its lowest paths, and a lower one may exist. Moves between sites, of the spectators too, are taken to be faster than the step.", "known_errors": ["Against 15 barriers of small molecules on Ru, Rh, Ir and NiAl, derived from measurements (three are those of functionals that match molecular beams, one of them RPBE), the mean absolute error was 0.41 eV (46% of the mean size) in rev-vdW-DF2, 0.50 (55%) in r²SCAN+rVV10, 0.35 (39%) in optB88-vdW and 0.16 (18%) in RPBE. On average rev-vdW-DF2 put the 7 from the gas 0.56 eV (77%) too low, the 5 splittings on the surface 0.29 eV (31%) too low and the 3 recombinations 0.28 eV (22%) too high. In rev-vdW-DF2, 29 differences between them of over 0.2 eV (0.87 on average) were 58% off, and 86% had the right sign. So rev-vdW-DF2 missed our pass mark (0.2 eV and 25%, with differences under 50% off and 85% right in sign). RPBE met it. Trends between faces are barely tested. No measured case had a halogen, a precursor or a large ligand, or was on Mo or a silicide.", "That check is of clean faces. Among spectators only two values were checked, water's binding among O on Ru and CO's barrier to burning among O on Rh (with 0.44 of a layer, against the measured 0.5), and the mean absolute error was 0.18 eV (20% of the mean size) in rev-vdW-DF2, 0.33 (37%) in r²SCAN+rVV10, 0.18 (21%) in optB88-vdW and 0.27 (30%) in RPBE. These are too few for a pass.", "A lower arrangement may exist. A fragment that is no step's reactant has seldom had such a start.", "Of 161 random states and tops on covered faces, a search twice as long from another seed found one lower by over 0.1 eV for 29 (18%), by 1.12 eV at most, and only a higher one for 25. It found one for 1 of the 2 that had none.", "In 14 random cases with no spin in the narrower cells, VASP's r²SCAN+rVV10 gave the saddles' heights over their two ends within 0.008 eV of this program's on average (1.0% of their mean size), and 0.04 eV at worst."], "outcome": "The top is a saddle that was converged on DFT's forces, with a negative curvature along its mode. DFT relaxations from its two sides gave the structures before and after it. Those could stop at 0.05 eV/Å, so either may be a shelf and no true minimum.", "top_above_the_reactants_eV": {"covered": {"rev-vdW-DF2": 1.32, "r²SCAN+rVV10": 1.36, "optB88-vdW": 1.39, "RPBE": 1.38, "range": "0.07 eV, 5% of their mean size (0.07 eV without RPBE)"}, "clean": {"rev-vdW-DF2": 0.91, "r²SCAN+rVV10": 0.91, "optB88-vdW": 0.98, "RPBE": 1.01}}, "top_above_the_products_eV": {"covered": {"rev-vdW-DF2": 1.27, "r²SCAN+rVV10": 1.37, "optB88-vdW": 1.26, "RPBE": 1.25, "range": "0.12 eV, 9% of their mean size (0.11 eV without RPBE)"}, "clean": {"rev-vdW-DF2": 1.19, "r²SCAN+rVV10": 1.26, "optB88-vdW": 1.19, "RPBE": 1.2}}, "reaction_energy_eV": {"covered": {"rev-vdW-DF2": 0.05, "r²SCAN+rVV10": -0.01, "optB88-vdW": 0.13, "RPBE": 0.13, "range": "0.14 eV, of values near zero (0.14 eV without RPBE)", "signs": "too near zero to tell"}, "clean": {"rev-vdW-DF2": -0.28, "r²SCAN+rVV10": -0.34, "optB88-vdW": -0.22, "RPBE": -0.19}}, "rise_of_the_top_from_the_clean_face_eV": {"rev-vdW-DF2": 0.87, "r²SCAN+rVV10": 0.89, "optB88-vdW": 0.87, "RPBE": 0.87, "range": "0.02 eV, 2% of their mean size (0.02 eV without RPBE)", "signs": "agree"}, "rates": {"about": "By transition-state theory, at kT/h over the highest in free energy of the top and the two sides, with no tunnelling, diffusion or count of equivalent paths. Where two fragments meet, a constant is per site, and is to be multiplied by both coverages. The adsorbate's atoms vibrate harmonically on a rigid slab, with imaginary modes and those under 50 cm⁻¹ raised to that, which understates the entropy of what is loosely bound. They leave out the layer's own vibrations and the entropy of its arrangements.", "°C": [200, 300, 400], "forward": {"rev-vdW-DF2_zero_point_change_to_the_top_eV": -0.23, "rev-vdW-DF2_prefactor_over_the_top_at_300_°C_per_s": "1.3e+13", "log10_rate_constant_per_s": {"rev-vdW-DF2": [1.5, 3.6, 5.1], "r²SCAN+rVV10": [1.0, 3.2, 4.7], "optB88-vdW": [0.7, 2.9, 4.5], "RPBE": [0.8, 3.0, 4.6], "range": [0.8, 0.7, 0.6], "range_without_RPBE": [0.8, 0.7, 0.6]}}, "backward": {"rev-vdW-DF2_zero_point_change_to_the_top_eV": -0.08, "rev-vdW-DF2_prefactor_over_the_top_at_300_°C_per_s": "2.2e+13", "log10_rate_constant_per_s": {"rev-vdW-DF2": [0.5, 2.9, 4.5], "r²SCAN+rVV10": [-0.5, 2.0, 3.7], "optB88-vdW": [0.6, 2.9, 4.5], "RPBE": [0.7, 3.0, 4.6], "range": [1.2, 1.0, 0.9], "range_without_RPBE": [1.1, 0.9, 0.8]}}}, "in_rev-vdW-DF2": {"apart": {"NH2*": "N to 2 Rh", "H*": "H to 3 Rh", "NH*": "N to 3 Rh"}, "along_the_path": {"before": {"eV_against_the_top_on_the_structures_mesh": -1.33, "parting_N1–H3_Å": 1.02, "bonded": "N to 2 Rh"}, "top": {"eV_against_the_top_on_the_structures_mesh": 0.0, "parting_N1–H3_Å": 1.34, "bonded": "N to 3 Rh; H to 2 Rh"}, "after": {"eV_against_the_top_on_the_structures_mesh": -1.13, "parting_N1–H3_Å": 2.73, "bonded": "N to 3 Rh; H to 3 Rh"}}, "at_the_top": {"bonds_to_the_slab_Å": {"N1–Rh(s)": [2.03, 2.06, 2.14], "H3–Rh(s)": [1.93, 1.94]}, "own_bonds_Å": {"N1–H2": 1.03, "N1–H3": 1.34}, "bader_charge_e": -0.42, "bader_charges_e": {"N1": -0.96, "H2": 0.37, "H3": 0.17}, "work_function_eV": {"the_layer_alone": 3.56, "with_it": 3.23}, "wavenumbers_cm-1": "1207i 252 286 419 517 629 784 1226 3338", "to_the_nearest_spectators_Å": ["H3–N(l) 2.77", "N1–N(l) 3.02", "N1–N(l) 4.18"], "structure_Å": "N1 0.00 0.00 1.23; H2 0.01 0.11 2.25; H3 -0.14 -1.33 1.11; Rh(s) -1.37 -0.59 -0.19; Rh(s) 1.35 -0.47 -0.21; Rh(s) 0.01 1.78 0.05; Rh(s) -0.05 -2.87 -0.05; N(l) 1.29 -3.70 1.16; N(l) -1.37 2.69 1.16; N(l) -4.07 0.95 1.17"}}, "run_times": ["a search for a fragment's layers with the learned potential PET-MAD (104 atoms): 1,187 s on 16 vCPUs (AMD EPYC).", "anneals by molecular dynamics, and relaxations with a learned potential, and not DFT (76 atoms): 93 s on one shared H100.", "relaxations with a learned potential, and not DFT (76 atoms): 1 s on one shared H100.", "rev-vdW-DF2 relaxation of a slab in our DFT code, 4 runs (76 atoms): 37 to 45 s each on 16 vCPUs (AMD EPYC).", "rev-vdW-DF2 single point on a slab in our DFT code, with a search for lower electronic states, 3 runs (76 to 79 atoms): 19 to 217 s each on 16 vCPUs (AMD EPYC).", "a search for a fragment's poses with the learned potential PET-MAD (67 atoms): 59 s on 16 vCPUs (AMD EPYC).", "a search for a step's saddles with the learned potential PET-MAD, 2 runs (67 to 79 atoms): 684 to 774 s each on 16 vCPUs (AMD EPYC).", "a search for a fragment's poses among spectators with the learned potential PET-MAD (79 atoms): 132 s on 16 vCPUs (AMD EPYC).", "rev-vdW-DF2 search for a saddle and its ends in our DFT code, with the learned potential PET-MAD choosing the steps (79 atoms): 496 s on 16 vCPUs (AMD EPYC).", "r²SCAN+rVV10 single point on a slab in our DFT code, with a search for lower electronic states, 2 runs (76 to 79 atoms): 94 to 148 s each on 16 vCPUs (AMD EPYC).", "optB88-vdW single point on a slab in our DFT code, with a search for lower electronic states, 2 runs (76 to 79 atoms): 37 to 39 s each on 16 vCPUs (AMD EPYC).", "RPBE single point on a slab in our DFT code, with a search for lower electronic states, 2 runs (76 to 79 atoms): 29 to 33 s each on 16 vCPUs (AMD EPYC).", "rev-vdW-DF2 force constants of an adsorbate by finite differences in our DFT code (79 atoms): 185 s on 16 vCPUs (AMD EPYC)."]}